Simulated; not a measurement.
{"formula": "NaFe4Mo5O20", "space_group": "P-1", "property": "effective masses", "method": {"name": "r²SCAN+U without spin–orbit coupling or phonons, as the bare bands' conductivity masses, averaged over each edge's carriers at 300 K", "program": "The DFT code and BoltzTraP2 26.3.1"}, "notes": ["A carrier's mass is the harmonic mean over directions.", "The distance to the next band is the least at one k-point, among the states within 0.1 eV of the edge.", "The moments are held in their order, which a real crystal may have lost at 300 K. Another order, even of nearly the same energy, can halve or double a heavy mass.", "Values are capped at 50 mₑ. A heavier mass is only rough, and the interpolation's noise can make it far too light.", "These masses can depend strongly on the U, and with the same U two codes differed by a quarter in one of our tests. Real carriers in such a crystal may hop as small polarons, which are left out.", "The remaining notes are on the crystal's structure and ground state.", "In our tests on oxides, the gap in r²SCAN with a U missed measured ones by 0.5 eV on average, and was about as often too wide as too narrow.", "r²SCAN+U can choose the wrong magnetic order, or give one to a crystal that really has none."], "caution": "Some of these results are doubtful; see the notes after them.", "structure": {"cell": {"a": 6.935, "b": 7.042, "c": 18.01, "alpha": 86.48, "beta": 88.05, "gamma": 78.77}, "sites": [["Na", "2i", 0.1472, 0.339, 0.2646], ["Fe", "2i", 0.1726, 0.0782, 0.1081], ["Fe", "2i", 0.1937, 0.8331, 0.4885], ["Fe", "2i", 0.2231, 0.5718, 0.8735], ["Fe", "2i", 0.2328, 0.303, 0.7321], ["Mo", "2i", 0.2287, 0.8263, 0.2825], ["Mo", "2i", 0.2562, 0.5384, 0.0853], ["Mo", "2i", 0.265, 0.0628, 0.9074], ["Mo", "2i", 0.2546, 0.3156, 0.528], ["Mo", "2i", 0.3122, 0.7815, 0.6914], ["O", "2i", 0.067, 0.6653, 0.2634], ["O", "2i", 0.086, 0.3907, 0.1247], ["O", "2i", 0.1249, 0.1344, 0.5003], ["O", "2i", 0.1446, 0.8749, 0.8823], ["O", "2i", 0.1844, 0.0393, 0.2223], ["O", "2i", 0.1738, 0.7828, 0.1042], ["O", "2i", 0.2058, 0.7999, 0.6049], ["O", "2i", 0.1848, 0.8953, 0.3731], ["O", "2i", 0.1796, 0.1277, 0.9965], ["O", "2i", 0.1925, 0.5412, 0.4773], ["O", "2i", 0.2062, 0.5993, 0.7492], ["O", "2i", 0.2304, 0.279, 0.8444], ["O", "2i", 0.2136, 0.3525, 0.6247], ["O", "2i", 0.2703, 0.5203, 0.989], ["O", "2i", 0.2609, 0.0158, 0.7298], ["O", "2i", 0.4375, 0.2906, 0.3201], ["O", "2i", 0.4778, 0.7125, 0.272], ["O", "2i", 0.4848, 0.0318, 0.093], ["O", "2i", 0.4812, 0.4537, 0.1305], ["O", "2i", 0.4965, 0.7771, 0.4844]], "relaxed_in": "r²SCAN+U (U = 2.5 eV on Fe and 2.7 eV on Mo)", "starting_structure": "a measured one from the Crystallography Open Database"}, "values": {"electron_mass_mₑ": 11, "electron_masses_by_direction_mₑ": {"along a": 3.8, "across that direction": "over 50"}, "electron_density_of_states_mass_mₑ": 9.7, "effective_density_of_conduction_states_at_300_K_per_cm3": 7.5e+20, "distance_to_the_next_conduction_band_of_its_spin_eV": 0.0, "hole_mass_mₑ": "over 50", "hole_masses_by_direction_mₑ": {"along a": 18, "at 3° from the normal to the ac plane": "over 50", "normal to the ab plane": "over 50"}, "hole_density_of_states_mass_mₑ": 8.2, "effective_density_of_valence_states_at_300_K_per_cm3": 5.9e+20, "distance_to_the_next_valence_band_of_its_spin_eV": 0.07}, "ground_state": {"method": "r²SCAN+U", "program": "dft", "energy_above_hull_meV_per_atom": 9, "magnetic_order": "antiferromagnetic"}, "notes_on_the_results": {"notes": ["Electrons: 3.79 mₑ along a and over 700 across that direction, with a harmonic mean of 11.3. Their density-of-states mass, with all bands and valleys, is 9.67 mₑ. At the edge's own wavevector, the next band of its spin lies 0.01 eV higher. Among the states within 0.1 eV of the edge, that vertical distance falls to zero.", "Holes: 18.0 mₑ along a, 1500 at 3° from the normal to the ac plane and over 100000 normal to the ab plane, with a harmonic mean of 53. Their density-of-states mass, with all bands and valleys, is 8.22 mₑ. At the edge's own wavevector, the next band of its spin lies 0.08 eV lower. Among the states within 0.1 eV of the edge, that vertical distance falls to about 0.07 eV.", "The magnetic cell is twice as large as the crystal's primitive cell. That folds the bands, so the next band can be the same one, brought from another wavevector.", "A check of the slopes at some points suggests that the interpolation makes the electrons about 13% too heavy.", "The remaining notes are on the crystal's structure and ground state.", "The crystal's relaxation moved far from the starting structure."], "on_the_method": {"known_error": "We have no test on magnets or on bands as narrow as its electrons' and holes', whose masses depend strongly on the functional and the U, and whose real carriers often hop as small polarons."}}, "run_times": {"this_property": ["r²SCAN+U single point with band energies, 9 runs (120 atoms, 24 k-points, spin-polarised): from 3.3 min (bands at 1 k-point) to 31 min (bands at 108 k-points) on 16 vCPUs, summing to 2.4 h.", "BoltzTraP2, band interpolation and Boltzmann transport (120 atoms, 24 bands, 126 irreducible k-points): 3 s on 4 vCPUs (AMD EPYC).", "Together these used 38 vCPU-hours."]}}